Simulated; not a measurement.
{"formula": "CdZn3Te4", "space_group": "P-43m", "property": "Seebeck coefficient against doping and temperature", "of": {"carriers": "electrons"}, "method": {"name": "Boltzmann equation at a constant relaxation time, on HSE06's bands with spin–orbit coupling, as our own script fitted them to its levels and r²SCAN's", "program": "The DFT code and BoltzTraP2 26.3.1"}, "notes": ["BoltzTraP2 interpolated the bands from 75 k-points that symmetry leaves distinct, and misses further points near the edges by about 1 meV.", "Each mass is that of one parabolic band with as many electrons and the same conductivity or Seebeck coefficient.", "While one sign of carrier conducts, the coefficient depends on how the relaxation time changes with energy, and not on its length. The second set of values has scattering in proportion to the density of states, which in doped crystals missed measurements by more, nearly always falling short, and sometimes had the wrong sign.", "Doping only moves the Fermi level in the static crystal's bands, which is crude at 10²¹ per cm³. Phonon drag and polarons are left out, and whether the crystal can be so doped or so heated isn't calculated.", "The remaining notes are on the crystal's structure and ground state.", "The gap in r²SCAN+rVV10 is typically 20 to 30% too narrow, by our tests.", "With spin–orbit coupling a gap in r²SCAN+rVV10 is usually too narrow, so it needn't be nearer the real one than the gap without."], "caution": "Some of these results are doubtful; see the notes after them.", "structure": {"cell": {"a": 6.192}, "sites": [["Cd", "1a", 0, 0, 0], ["Zn", "3c", 0, 0.5, 0.5], ["Te", "4e", 0.2598, 0.2598, 0.2598]], "relaxed_in": "r²SCAN+rVV10", "starting_structure": "an ordered model of a disordered alloy, made by putting other elements into a structure from the Materials Project or the Crystallography Open Database and relaxing it with the learned potential PET-OMat"}, "values": {"net_doping_per_cm3": [1e+18, 1e+19, 1e+20, 1e+21], "seebeck_coefficient_microvolt_per_K": {"300 K": [-223, -76, -23, null], "600 K": [-313, -138, -58, null], "900 K": [-373, -191, -100, null]}, "seebeck_coefficient_with_scattering_by_density_of_states_microvolt_per_K": {"300 K": [-174, -43, 7, null], "600 K": [-256, -87, 12, null], "900 K": [-307, -125, 4, null]}, "conductivity_over_relaxation_time_1e18_per_ohm_m_s": {"300 K": [0.22, 2.0, 13, null], "600 K": [0.21, 1.9, 13, null], "900 K": [0.19, 1.8, 12, null]}, "undoped_seebeck_coefficient_microvolt_per_K": {"900 K": -573}, "undoped_seebeck_coefficient_with_scattering_by_density_of_states_microvolt_per_K": {"900 K": -957}, "undoped_conductivity_over_relaxation_time_1e18_per_ohm_m_s": {"900 K": 8.1e-05}, "undoped_carriers_of_each_sign_per_cm3": {"900 K": 340000000000000.0}, "fermi_level_above_the_conduction_band_bottom_eV": {"300 K": [0.01, 0.13, 0.48, null], "600 K": [-0.05, 0.11, 0.46, null], "900 K": [-0.14, 0.07, 0.43, null]}, "conductivity_mass_in_electron_masses": {"300 K": [0.13, 0.14, 0.22, null], "600 K": [0.14, 0.15, 0.22, null], "900 K": [0.15, 0.16, 0.23, null]}, "seebeck_mass_in_electron_masses": {"300 K": [0.12, 0.12, 0.17, null], "600 K": [0.12, 0.13, 0.21, null], "900 K": [0.13, 0.14, 0.26, null]}, "highest_power_factor_over_relaxation_time_1e10_W_per_m_K2_s": {"300 K": 1.3, "600 K": 5.3, "900 K": 18}, "doping_at_that_power_factor_per_cm3": {"300 K": 3e+18, "600 K": 1e+20, "900 K": 2e+20}, "seebeck_coefficient_at_that_power_factor_microvolt_per_K": {"300 K": -135, "600 K": -61, "900 K": -105}, "with_a_coefficient_of_at_least_100_microvolt_per_K": {"highest_power_factor_over_relaxation_time_1e10_W_per_m_K2_s": {"600 K": 3.6}, "doping_at_that_power_factor_per_cm3": {"600 K": 1e+19}, "seebeck_coefficient_at_that_power_factor_microvolt_per_K": {"600 K": -138}}, "gap_of_these_bands_eV": 1.74}, "ground_state": {"method": "r²SCAN+rVV10", "program": "dft", "energy_above_hull_meV_per_atom": 11, "magnetic_order": "none"}, "notes_on_the_results": {"notes": ["The bands are r²SCAN's, corrected by a fit to HSE06's own levels at 34 k-points. Near the edges the fit misses a point that is left out of it by about 1 meV, on average.", "The bands have a gap of 1.74 eV, against a gap of 1.34 eV in r²SCAN with spin–orbit coupling.", "Within 0.3 eV of their bottom, the conduction bands have minima at Γ (one valley).", "The undoped values hang on the gap, and the coefficient above all on the assumption that electrons and holes have the same relaxation time. At 900 K they hold only for a perfect crystal, since a real one's defects can outnumber so few carriers. At 900 K the coefficient can be tens of μV/K off, since the sums count no state over 18 kT from the Fermi level. At 300 and 600 K the gap is too wide for the sums to give them.", "A null Seebeck coefficient at one doping is where the Fermi level would lie over 0.5 eV beyond the gap, which wasn't calculated.", "The highest power factor is sought among the dopings of 10¹⁷ to 10²¹ per cm³ that give the coefficient the carriers' own sign, and leave the Fermi level within 0.5 eV of the gap. At 600 and 900 K it is still rising at one of those limits. At 600 K its coefficient is under 100 μV/K in size, so the carriers' own conduction of heat would leave a poor thermoelectric."], "on_the_method": {"known_error": "In our only tests with gaps over 1 eV in r²SCAN, on three oxides and TiCoSb, whose gaps reach 2.2 eV, it fell short of all 14 measured coefficients, typically by a third."}}, "run_times": {"this_property": ["r²SCAN single point, 2 runs (8 atoms): 6 s (54 k-points) and 10 s (256 k-points) on 4 vCPUs (AMD EPYC).", "r²SCAN single point with band energies, 2 runs (8 atoms, 54 k-points): 9 s (bands at 8 k-points) and 10 s (bands at 19 k-points) on 4 vCPUs (AMD EPYC).", "r²SCAN+SOC single point with band energies, 3 runs (8 atoms, 54 k-points): from 13 s (bands at 19 k-points) to 26 s (bands at 54 k-points) on 16 vCPUs (AMD EPYC), summing to 57 s.", "r²SCAN+SOC single point with band energies, 2 runs (8 atoms, 54 k-points): 19 s (bands at 4 k-points) and 21 s (bands at 8 k-points) on 4 vCPUs (AMD EPYC).", "Gaussian-process model of a hybrid's correction to the bands, 3 runs: 1 to 2 s each on 4 vCPUs (AMD EPYC), summing to 5 s.", "HSE06+SOC single point with band energies, 2 runs (8 atoms, 3×3×3 k-mesh, light settings): 4.0 min (bands at 12 k-points) and 4.1 min (bands at 18 k-points) on 16 vCPUs (AMD EPYC).", "BoltzTraP2, band interpolation and Boltzmann transport (8 atoms, 18 bands, 75 irreducible k-points): 10 s on 4 vCPUs (AMD EPYC).", "BoltzTraP2, band interpolation and search for valleys (8 atoms, 18 bands, 75 irreducible k-points): 6 s on 4 vCPUs (AMD EPYC).", "Together these used 2.5 vCPU-hours."]}}